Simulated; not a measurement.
{"formula": "MgMn(CO3)2", "space_group": "R-3", "property": "quasiparticle band gap", "method": {"name": "G₀W₀ from r²SCAN, without phonons or spin–orbit coupling, but for the values that name the coupling", "program": "VASP 6.6.1", "known_error": "In our tests on 16 magnetic insulators of 3d metals, G₀W₀ from r²SCAN missed the measured gap, mostly an optical one, by 0.35 eV on average and by 1.1 at worst, and was usually too narrow."}, "notes": ["The d orbitals of Mn are filled as in the ground state, but neither r²SCAN nor G₀W₀ has a U.", "Whether the gap is direct is judged in the zone of the magnetic cell, which is twice as large as the crystal's primitive cell and folds its bands.", "Excitations within a partly filled d shell can absorb light far below this gap.", "VASP gives the quasiparticle levels, in the ground state's magnetic order, and our own scripts extrapolate them in k-points and basis and interpolate them between k-points.", "The remaining notes are on the crystal's structure and ground state.", "r²SCAN+U can choose the wrong magnetic order, or give one to a crystal that really has none."], "caution": "Some of these results are doubtful; see the notes after them.", "structure": {"cell": {"a": 4.71, "c": 15.28}, "sites": [["Mg", "3a", 0, 0, 0], ["Mn", "3b", 0, 0, 0.5], ["C", "6c", 0, 0, 0.2529], ["O", "18f", 0.0135, 0.2793, 0.7474]], "relaxed_in": "r²SCAN+U (U = 1.7 eV on Mn)", "starting_structure": "a calculated one from the Materials Project"}, "values": {"band_gap_eV": 6.99, "gap_type": "indirect, but nearly direct", "least_direct_gap_eV": 7.05, "numerical_error_eV": 0.17, "band_gap_with_spin_orbit_eV": 6.99, "band_gap_in_r²SCAN_eV": 3.68, "quasiparticle_weight_at_valence_top": 0.77, "quasiparticle_weight_at_conduction_bottom": 0.8}, "ground_state": {"method": "r²SCAN+U", "program": "our DFT code", "energy_above_hull_meV_per_atom": 0, "band_gap_eV": 4.51, "magnetic_order": "antiferromagnetic"}, "notes_on_the_results": {"notes": ["Other k-points, in another valley or along a flat band, lie so near an edge in energy that whether the gap is direct is too close to tell.", "By their charge within the atoms' spheres, the states at the top are 62% Mn d and 29% O p, and those at the bottom 45% Mn d and 17% C p. In these runs r²SCAN's own gap is 3.68 eV. The electrons' permittivity ε∞, in the RPA on r²SCAN's orbitals, is 2.8 on the finest mesh. The quasiparticles' weights Z are 0.77 at the top and 0.80 at the bottom.", "Convergence: meshes of 8 and 12 k-points, with the screening and the empty bands cut off at 100 eV, put the two edge states 7.27 eV apart. Extrapolating the mesh changes that by 0.00 eV, and extrapolating the basis by −0.27 eV. These steps are numerical, and only their sum is G₀W₀'s gap. The basis's effect was found on a coarse mesh, in the chemical cell with parallel spins, with cutoffs of up to 400 eV, and carried to these states by a fit on their orbitals. The gap's numerical error is about ±0.17 eV, mostly from the basis.", "With spin–orbit coupling and the spins along c, the gap is 6.99 eV. The shifts are those of like states in self-consistent r²SCAN+U, at the edges' k-points and others near them in energy. That run has a U of 4 eV, starts from the collinear filling of the d orbitals, and tries no other."]}, "run_times": {"this_property": ["Our DFT code, r²SCAN+U single point with band energies (20 atoms, 256 k-points, bands at 5 k-points, spin-polarised): 12 s on 16 vCPUs (AMD EPYC)."]}}